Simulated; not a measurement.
{"formula": "C7H4N2O2S2", "space_group": "P2_1/c", "property": "relaxed structure and formation energy", "method": {"name": "r²SCAN+rVV10", "program": "dft", "known_error": "On molecular and organic crystals with hydrogen in our tests, none with a Hubbard U, it put 14 formation energies 0.1 eV per atom below their measured enthalpies, and made volumes 5% too small, on average. Its competing phases and elements may have used any of our builds. Put on one zero, their energies agreed within 0.13 meV per atom in nine of ten, but about one magnetic run in fifty ended in another state."}, "notes": ["The hull is built from a list of measured and predicted phases of these elements, in the same method. Most of those were relaxed by a learned potential and then loosely by DFT, which in a few left the potential's cell as it was.", "The formation energy leaves out zero-point energy, which matters with so much hydrogen, and in our tests those of compounds rich in N–H bonds lay 0.06 to 0.19 eV per atom below their measured enthalpies.", "The cohesive energy is relative to free atoms, and not to free molecules.", "An organic compound can lie far above the hull and still keep, since its bonds change only over high barriers.", "The groups are judged by their atoms' distances, and leave out bonds to metals.", "A label such as C1 counts that element's sites, in the structure's order.", "The formation energy is relative to graphite, H₂ molecules, O₂ molecules, N₂ molecules and orthorhombic S₈.", "Our list of phases has no other structure of this formula, so none was compared.", "In a crystal of molecules, the gap in r²SCAN+rVV10 was typically 35 to 45% narrower than by G₀W₀ in our tests."], "caution": "Some of these results are doubtful; see the notes after them.", "structure": {"cell": {"a": 3.806, "b": 25.728, "c": 8.79, "beta": 113.51}, "sites": [["C", "4e", 0.129, 0.168, 0.3615], ["C", "4e", 0.1113, 0.1215, 0.4398], ["C", "4e", 0.1388, 0.583, 0.1497], ["C", "4e", 0.1849, 0.0764, 0.9184], ["C", "4e", 0.0993, 0.6788, 0.3038], ["C", "4e", 0.3665, 0.5925, 0.3162], ["C", "4e", 0.3504, 0.6401, 0.3923], ["H", "4e", 0.1578, 0.5466, 0.0921], ["H", "4e", 0.0813, 0.7159, 0.358], ["H", "4e", 0.2989, 0.1156, 0.5685], ["H", "4e", 0.3103, 0.0233, 0.1124], ["O", "4e", 0.4354, 0.2467, 0.3841], ["O", "4e", 0.3887, 0.6974, 0.8979], ["N", "4e", 0.4093, 0.2068, 0.4562], ["N", "4e", 0.3756, 0.0589, 0.0752], ["S", "4e", 0.1332, 0.5427, 0.7372], ["S", "4e", 0.3236, 0.1399, 0.901]], "relaxed_in": "r²SCAN+rVV10", "before_relaxation": {"source": "a measured one from the Crystallography Open Database", "space_group": "P2_1/c", "cell": {"a": 3.865, "b": 26.345, "c": 8.638, "beta": 114.04}, "sites": [["C", "4e", 0.0743, 0.1673, 0.3524], ["C", "4e", 0.0929, 0.1216, 0.4309], ["C", "4e", 0.1396, 0.5835, 0.1556], ["C", "4e", 0.159, 0.0749, 0.9143], ["C", "4e", 0.1633, 0.6771, 0.311], ["C", "4e", 0.3817, 0.5919, 0.3216], ["C", "4e", 0.396, 0.6382, 0.3978], ["H", "4e", 0.1357, 0.5524, 0.1041], ["H", "4e", 0.1674, 0.7085, 0.361], ["H", "4e", 0.2638, 0.1168, 0.5426], ["H", "4e", 0.3449, 0.0278, 0.1015], ["O", "4e", 0.3086, 0.2475, 0.3802], ["O", "4e", 0.4398, 0.6983, 0.912], ["N", "4e", 0.3285, 0.2074, 0.4487], ["N", "4e", 0.3674, 0.0582, 0.0704], ["S", "4e", 0.1586, 0.5419, 0.7392], ["S", "4e", 0.2708, 0.1369, 0.8949]]}}, "values": {"formation_energy_eV_per_atom": -0.032, "energy_above_hull_meV_per_atom": 376, "cohesive_energy_eV_per_atom": 5.02, "band_gap_eV": 2.22, "gap_is_direct": false, "least_direct_gap_eV": 2.29, "density_g_per_cm3": 1.79, "volume_Å3_per_atom": 11.61, "magnetic_order": "none", "covalent_groups_of_non_metals_per_formula_unit": {"C7H4N2O2S2": 1}, "dimensions_of_bonding": 0, "is_polar": false, "nearest_neighbours_Å": {"H–N": 1.03, "C–H": 1.08, "O–N": 1.23, "C–N": 1.35, "C–C": 1.38, "C–S": 1.66}, "neighbours": {"C1 and C6": "2 C at 1.39 to 1.41 Å and 1 N at 1.37 to 1.45 Å", "C2, C3 and C5": "1 H at 1.08 Å and 2 C at 1.38 to 1.40 Å (C–C–C 117 to 119°)", "C4": "1 N at 1.35 Å and 2 S at 1.66 and 1.74 Å", "C7": "2 C at 1.38 and 1.41 Å (121° apart) and 1 S at 1.74 Å", "H1, H2 and H3": "1 C at 1.08 Å", "H4": "1 N at 1.03 Å, facing 1 S at 2.27 Å (N–H···S 166°)", "O1 and O2": "1 N at 1.23 Å", "N1": "2 O at 1.23 Å (124° apart) and 1 C at 1.45 Å", "N2": "1 H at 1.03 Å and 2 C at 1.35 and 1.37 Å (C–N–C 116°)", "S1": "1 C at 1.66 Å", "S2": "2 C at 1.74 Å (92° apart)"}, "lowest_mixture_of_other_formulas": [{"formula": "(NH4)2SO4", "space_group": "Pna2_1", "share_of_atoms": 0.441, "formation_energy_eV_per_atom": -0.92, "structure_is_from": "the Materials Project"}, {"formula": "C", "share_of_atoms": 0.412}, {"formula": "S", "share_of_atoms": 0.088}, {"formula": "N2", "space_group": "P4_2/mnm", "share_of_atoms": 0.059, "formation_energy_eV_per_atom": -0.047, "structure_is_from": "the Materials Project"}], "energy_above_that_mixture_meV_per_atom": 376}, "measured": ["Measured at 298 K: a = 3.865 Å, b = 26.345 Å, c = 8.638 Å and β = 114.04° (Qiu et al., Acta Crystallographica E, 2013; COD 2237288). The relaxed volume is 1.7% smaller. In the measured cell, the relaxed fractional coordinates put the farthest atom 0.48 Å from its measured place. One N atom's 2 nearest O in the measured crystal lie at a mean of 1.20 Å, and in the relaxed one the same atoms lie at a mean of 1.23 Å. Either the calculation or the measurement may be at fault, since published coordinates are often much less sure than the cell."], "notes_on_the_results": {"notes": ["DFT reaches this structure both by itself and after a learned potential has taken the relaxation's first steps. No distortion of lower symmetry was looked for, except any that an order of spins or orbitals brings, so the crystal may be unstable against one.", "The crystal's relaxation moved far from the starting structure.", "The strongest bonds, judged by their lengths, form separate C₇H₄O₂N₂S₂ groups, and the shortest contact between those is H–S at 2.27 Å. Between atoms other than H it is O–S at 2.96 Å.", "No moments survive from a start with parallel spins.", "The band gap is indirect, from a point near k = (0.17, 0, −0.06) to the zone-boundary point k = (0.5, 0, 0). The least direct gap lies at a point near k = (0.21, 0, −0.1). Here k is in the reciprocal axes of the conventional cell."]}, "run_times": {"relaxation_and_ground_state": ["The learned potential PET-MAD, first guess at the structure, which DFT may not use (68 atoms): 96 s on 4 vCPUs (AMD EPYC).", "r²SCAN+rVV10 single point, 2 runs (68 atoms, spin-polarised): 22 s (15 k-points) and 32 s (18 k-points) on 16 vCPUs (Intel Xeon).", "r²SCAN+rVV10 relaxation, 4 runs (68 atoms): from 19 s (12 k-points, 3 steps) to 2.8 min (15 k-points, 12 steps) on 16 vCPUs (Intel Xeon), summing to 4.5 min.", "r²SCAN+rVV10 single point with band energies, 3 runs (68 atoms, 18 k-points): from 19 s (bands at 20 k-points) to 69 s (bands at 65 k-points) on 16 vCPUs (Intel Xeon), summing to 2.1 min.", "Together these used 2.1 vCPU-hours."]}}